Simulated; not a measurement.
{"material": "amorphous Sb₁₉Te₄₇S₃₄", "nominal_atomic_percent": {"S": 34.0, "Sb": 19.0, "Te": 47.0}, "how_its_cells_were_made": "A learned potential (a NEP) cooled 6 melts of about 100 atoms (starting temperature 1200 K) at 0.7 K/ps, under 0.3 GPa, and another, PET-MAD, annealed them. VASP, in r²SCAN+rVV10 without spin, then relaxed each glass's atoms and volume at 0 K. The melts were cooled under a load, which was chosen to bring six trial glasses near their measured densities. So fast a quench leaves more disorder than a real glass has, and the composition may really crystallise or unmix.", "cell": "Number 2 of 5. One cell's values scatter about the glass's.", "atoms_in_the_cell": {"S": 33, "Sb": 18, "Te": 46}, "structure": {"method": "A learned potential's quench, last relaxed in r²SCAN+rVV10 by our DFT code.", "cubic_cell_side_angstrom": 14.515, "positions_angstrom": {"S": [[8.01, 11.47, 12.82], [11.49, 14.17, 1.31], [6.13, 5.76, 3.79], [3.73, 7.53, 2.03], [0.16, 10.04, 5.57], [6.72, 12.05, 5.25], [13.89, 1.65, 6.56], [0.51, 1.52, 4.9], [11.73, 11.79, 4.48], [10.23, 8.59, 14.29], [2.04, 13.87, 2.9], [4.47, 12.14, 0.74], [4.94, 9.51, 13.41], [3.32, 10.53, 3.93], [11.42, 5.21, 14.0], [6.53, 0.81, 0.76], [5.06, 11.63, 8.31], [7.56, 14.01, 8.63], [14.33, 11.53, 2.17], [8.3, 6.2, 12.23], [12.74, 8.44, 2.8], [11.95, 7.62, 11.34], [9.59, 4.96, 6.41], [13.4, 10.31, 13.45], [8.14, 4.43, 9.21], [8.25, 8.03, 8.68], [9.07, 3.02, 0.14], [6.9, 2.6, 11.88], [10.07, 5.19, 2.89], [2.6, 13.01, 6.32], [5.26, 4.54, 0.42], [13.74, 4.74, 2.5], [2.04, 14.05, 13.58]], "Sb": [[2.53, 10.46, 6.26], [7.24, 11.68, 9.39], [11.61, 3.74, 1.52], [3.77, 11.75, 12.94], [7.34, 2.75, 2.01], [5.24, 14.05, 7.71], [12.55, 7.91, 13.75], [0.58, 9.0, 3.31], [3.46, 14.42, 0.94], [11.94, 10.75, 2.25], [9.9, 6.1, 8.64], [9.22, 6.28, 14.5], [14.04, 12.67, 4.4], [3.92, 13.05, 4.23], [8.92, 3.96, 11.49], [8.15, 1.04, 13.38], [4.09, 5.1, 2.56], [5.15, 8.03, 3.96]], "Te": [[1.16, 9.63, 13.95], [10.12, 1.99, 7.57], [10.82, 1.19, 11.45], [0.63, 12.7, 11.01], [6.3, 13.04, 11.95], [3.7, 3.78, 11.64], [4.85, 1.77, 4.02], [7.53, 12.45, 2.99], [6.01, 7.52, 7.89], [0.88, 5.14, 0.72], [0.62, 10.67, 9.15], [9.24, 8.78, 2.91], [5.19, 6.83, 10.44], [12.36, 3.35, 9.43], [10.69, 13.8, 7.85], [7.0, 9.99, 1.81], [13.46, 13.95, 14.49], [1.47, 7.76, 11.88], [13.48, 13.92, 7.59], [11.17, 1.73, 4.9], [9.04, 0.85, 3.41], [13.7, 4.86, 7.3], [11.36, 13.14, 12.14], [6.49, 9.04, 11.66], [11.69, 8.26, 6.87], [8.55, 8.54, 5.58], [8.68, 11.18, 6.47], [1.45, 2.56, 14.47], [3.03, 4.16, 6.5], [1.7, 4.56, 9.95], [5.2, 3.54, 7.85], [9.61, 12.56, 14.36], [3.03, 7.14, 6.06], [10.44, 9.5, 11.07], [6.77, 2.18, 5.87], [11.35, 10.52, 8.62], [0.9, 6.24, 4.45], [13.96, 7.35, 8.32], [4.2, 0.53, 10.27], [13.51, 1.99, 13.19], [2.84, 9.13, 9.92], [11.45, 5.54, 4.95], [13.44, 0.73, 2.98], [1.51, 0.42, 9.69], [3.82, 5.94, 13.46], [13.85, 4.67, 11.48]]}}, "density": {"method": "The volume that VASP's r²SCAN+rVV10 gave after the learned potential's quench.", "known_error": "It was about 4% under the measured density in 32 chalcogenide glasses and films.", "g_per_cm3": 4.95}, "thermal_conductivity": {"method": "Calculated by the harmonic theory of Allen and Feldman, in r²SCAN+rVV10 without spin, by our plane-wave PAW DFT code. That relaxed the cell's atoms again at its volume, to 0.003 eV/Å, and found its force constants by perturbation theory, at 300 eV and Γ. They were interpolated to 4×4×4 wavevectors. The long-ranged forces of the Born charges are left out in this cell, and the levels there are smeared by 0.05 eV. A mode's diffusivity sums its couplings to the others by the heat flux, and we gave that sum's delta function a Gaussian's standard deviation of 0.34 meV, which is four spacings of the lower half of the modes. The modes have Bose–Einstein statistics, and the structure is frozen at every temperature. Anharmonicity, the long free paths of sound waves, any electrons' heat and a film's interfaces are left out.", "known_error": "It usually reads low, and it failed its check on changes. For about 35 chalcogenide glasses and films at room temperature, it gave a median of about 0.75 of the measured value, and 0.6 to 1.15 for eight in ten. Most bulk selenides read about 0.7, as did Ge₂Sb₂Te₅, the best-measured film, while one laboratory's films and two Te-rich glasses mostly read high. It followed the changes among bulk Ge–Ga–Se glasses, but among like tellurides it did worse than assuming none. Other temperatures are unchecked, and many such glasses soften or crystallise below 600 K.", "at_300_k_w_per_m_k": 0.149, "along_x_y_and_z_at_300_k_w_per_m_k": [0.144, 0.139, 0.165], "by_temperature_w_per_m_k": {"100 K": 0.137, "150 K": 0.144, "200 K": 0.147, "250 K": 0.148, "300 K": 0.149, "400 K": 0.15, "500 K": 0.151, "600 K": 0.151}, "notes_on_the_results": {"cautions": ["Its response to a field was very uneven, or off by over 10% by the program's estimate, so it was run again without the field."]}}, "notes_on_the_results": {"remarks": ["One melt gave no relaxation. The relaxation stalled."]}, "run_times": ["r²SCAN+rVV10 relaxation, perturbation theory with a field and Allen–Feldman sums in our DFT code (97 atoms): 779 s on 16 vCPUs (AMD EPYC).", "r²SCAN+rVV10 relaxation, perturbation theory and Allen–Feldman sums in our DFT code (97 atoms): 665 s on 16 vCPUs (AMD EPYC)."]}